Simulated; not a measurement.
{"property": "XPS core-level shifts at a defect", "host": "litharge-type SnO", "formula": "SnO", "space_group": "P4/nmm", "defect": "Y on a site of Sn", "symbol": "Y_Sn(+1)", "charge": 1, "series": ["Core-level shifts of the host's atoms around a guest on a site of Sn in litharge-type SnO"], "method": "Every value is calculated by DFT, and not measured, in the plane-wave PAW program VASP 6.6.1. The cell has 120 sites, on a lattice from r²SCAN in our DFT code, with one mean-value k-point, a cutoff of 410 eV and the PAW files O, Sn_d and Y_sv. The start is the lowest state of this charge in an earlier search of many sites, shapes and spins, in r²SCAN and HSE06. Its relaxation is in the meta-GGA r²SCAN, as a closed shell. That state's bonds, charges and core levels are used to choose at most three atoms, within 5.5 Å of the defect. On that structure, r²SCAN, the screened hybrid HSE06 and the GGA PBEsol give each one's binding energy as the difference of two total energies (ΔSCF), without and with a whole core hole. Its electron leaves the cell, the valence electrons relax, and the atoms and the other core electrons are held. The hole has no spin, and there is no spin–orbit coupling. Such an energy holds a constant of the PAW file, so only its shift is given, from a reference in the same supercell. Our own code aligns each cell with the perfect one by its far atoms' core levels, and takes out the potential of a charged defect's images, as Kumagai and Oba's point charges (Phys. Rev. B 89, 195205) in the crystal's calculated static permittivity. Bader charges are from critic2, with the smooth valence density summed in the whole density's basins, so they can differ from all-electron ones. The warm-ups start from neutral atoms' density, which in a charged cell draws a harmless warning from VASP's mixer (BRMIX).", "definitions": "A positive shift is to a higher binding energy. It's that between two peaks of one sample, with one Fermi level, in the limit of few defects. A defect that moves the Fermi level also moves all the peaks together, which isn't counted. A charged defect's own potential is counted, with no screening by free carriers or by a nearby defect of the other sign. The initial-state part is from the Kohn–Sham core level in the ground state, and the screening part is the rest, which is negative where the electrons screen the hole better than at the reference. The final state is the one that an SCF with a closed shell reached, and there are no satellites, widths or intensities. Few atoms lie beside a dilute defect, so a shift doesn't show that its peak could be seen. A small v is a vacancy.", "lab_check": "This method missed its lab check, whose mark was a mean miss of 25%. On 36 shifts of a host's atom with one or two known bonds changed, r²SCAN's mean miss was 0.63 eV, or 56% of the measured shifts' mean size (59% in HSE06 and 52% in PBEsol). Of the 34 that were measured at 0.3 eV or more, it gave 33 the right sign and 1 almost no shift, but it gave the smaller shift of Si–H in silicon the wrong sign. All are lines of O, C, Si, Ge or As, so no metal's line was checked, and none was measured at a lone defect in a bulk crystal. They are of the same bond at a surface, at an interface or in a film, where its strain, screening and charge differ. Our shift was too large in 13 of the 14 where our defect was charged (mostly O–H), and too small in 15 of the 22 where it was neutral. On 6 shifts between two forms of a guest, mostly in heavily doped or implanted samples, r²SCAN's mean miss was 2.55 eV (89%), with every sign right. Most of that miss is from two shifts in SiO₂ between forms of opposite charge, which it made about 2.5 times too large.", "known_error": "In our tests in r²SCAN, a cell about twice as large moved 35 shifts at 16 charged defects by a mean 0.02 eV (1.5% of their mean size) and at most 0.08, and 12 shifts at 6 neutral ones by a mean 0.04 eV (6%) and at most 0.15, at a deep defect in silicon. A cutoff of 600 eV with harder PAW files for the light elements moved 20 shifts by a mean 0.01 eV (0.7%). Like atoms' core levels in the perfect cells differ by up to 0.04 eV, and mostly by under 0.01, so a shift of under 0.1 eV means little. Searching 61 defects again, with three times the random moves, found a lower state at 7 of their 183 stable charges (4%).", "notes": ["Y's own line isn't given, as this defect is the reference for Y's other forms in this crystal."], "lines": [{"line": "O 1s", "atom": "O5", "which": "the O whose bonds the defect changes most, or one of several such, which is on or near a site of its own, 2.2 Å from the nearest part of the defect", "neighbours_in_r²SCAN": "1 Y at 2.21 Å and 3 Sn at 2.21 to 2.26 Å", "Bader_charge_in_r²SCAN_e": -1.35, "against": "the line of O in the perfect crystal", "shift_eV": {"r²SCAN": 0.21, "HSE06": 0.21, "PBEsol": 0.21}, "agreement_between_methods": "The three methods agree on the sign. They span 0.00 eV, or 0% of their mean size.", "parts_in_r²SCAN_eV": {"initial_state": 0.06, "screening": 0.15}, "alignment_and_images_included_in_r²SCAN_eV": 0.11, "reference_sites_in_r²SCAN": [{"neighbours": "4 Sn at 2.23 Å", "Bader_charge_e": -1.32}]}, {"line": "Sn 3d", "atom": "Sn12", "which": "of the Sn at and around the defect, the one with the largest initial-state shift, which is on or near a site of its own, 3.8 Å from the nearest part of the defect", "neighbours_in_r²SCAN": "4 O at 2.18 to 2.22 Å", "Bader_charge_in_r²SCAN_e": 1.29, "against": "the line of Sn in the perfect crystal", "shift_eV": {"r²SCAN": 0.32, "HSE06": 0.32, "PBEsol": 0.3}, "agreement_between_methods": "The three methods agree on the sign. They span 0.02 eV, or 6% of their mean size.", "parts_in_r²SCAN_eV": {"initial_state": 0.34, "screening": -0.02}, "alignment_and_images_included_in_r²SCAN_eV": 0.11, "reference_sites_in_r²SCAN": [{"neighbours": "4 O at 2.23 Å", "Bader_charge_e": 1.32}]}], "structure_in_r²SCAN": {"shape": "One Y lies on a 4-fold site of Sn, with 4 O at 2.20 to 2.21 Å.", "largest_force_eV_per_Å": 0.02, "triplet_above_the_closed_shell_at_this_structure_and_k_point_eV": 0.87, "nearest_and_most_shifted_atoms": {"columns": "atom, x, y and z (Å from the defect's middle), Bader charge (e), and initial-state shift (eV; O 1s and Sn 3d) from its own site in the perfect crystal, or for one of the defect's own atoms from its reference", "rows": ["Y1 0.000 0.000 0.000 +2.12 –", "O2 1.932 0.006 1.060 -1.35 +0.05", "O3 -0.005 1.936 1.055 -1.35 +0.06", "O4 -1.930 -0.008 1.065 -1.35 +0.06", "O5 0.009 -1.937 1.055 -1.35 +0.06", "Sn6 1.917 -1.913 2.244 +1.32 +0.17", "Sn7 1.914 1.917 2.245 +1.32 +0.17", "Sn8 -1.913 -1.920 2.243 +1.32 +0.17", "Sn9 -1.912 1.916 2.250 +1.32 +0.16", "Sn10 -1.843 1.838 -2.726 +1.29 +0.34", "Sn11 1.850 -1.839 -2.726 +1.29 +0.34", "Sn12 1.836 1.859 -2.732 +1.29 +0.34", "Sn13 -1.837 -1.869 -2.732 +1.29 +0.34", "Sn14 -3.854 -0.001 -0.035 +1.32 +0.13", "Sn15 0.012 -3.854 -0.044 +1.32 +0.13", "Sn16 3.858 0.004 -0.040 +1.32 +0.13"]}, "primitive_cell_Å": ["3.8079 0.0000 0.0000", "0.0000 3.8079 0.0000", "0.0000 0.0000 4.9387"], "supercell_matrix": [[-1, -2, 2], [2, 1, 2], [-2, 3, 0]], "nearest_image_Å": 13}, "run_times": ["r²SCAN relaxation in VASP, with core levels and a triplet's single point (120 atoms): 680 s on 16 vCPUs (Intel Xeon).", "r²SCAN relaxation of the perfect cell in VASP, with core levels (120 atoms): 358 s on 16 vCPUs (Intel Xeon).", "r²SCAN single point in VASP, and its Bader charges in critic2, 2 runs (120 atoms): 297 to 309 s each on 16 vCPUs (AMD EPYC).", "r²SCAN single points without a core hole and with each, in VASP, from a semilocal warm-up, 3 runs (120 atoms): 776 to 1,772 s each on 16 vCPUs (AMD EPYC, Intel Xeon).", "HSE06 single point without a core hole, in VASP, from a semilocal warm-up, 2 runs (120 atoms): 1,122 to 1,839 s each on 16 vCPUs (AMD EPYC, Intel Xeon).", "HSE06 single point with a core hole, in VASP, from a semilocal warm-up, 4 runs (120 atoms): 1,395 to 2,239 s each on 16 vCPUs (AMD EPYC, Intel Xeon).", "PBEsol single points without a core hole and with each, in VASP, from a semilocal warm-up, 3 runs (120 atoms): 269 to 529 s each on 16 vCPUs (Intel Xeon).", "PBEsol single point without a core hole, in VASP, from a semilocal warm-up (120 atoms): 191 s on 16 vCPUs (AMD EPYC)."]}